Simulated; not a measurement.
{"formula": "Ba2GeAs2", "space_group": "P2_1/c", "property": "self-trapping of a carrier as a small polaron", "of": {"carrier": "hole"}, "method": {"name": "r²SCAN+rVV10 supercell at one k-point, searched from several distortions in PBEsol, with the carrier's self-interaction avoided by taking its energy from an orbital of the distorted, neutral cell and its forces from a run with a twentieth of it, and corrected for the cell's size", "program": "VASP 6.6.1, with our DFT code for the permittivities, and pydefect 0.10.1 for the correction", "known_error": "In 34 cases in oxides and halides, of which only three were free holes, it agreed with measurement on whether a carrier traps itself."}, "notes": ["Only a few of the crystal's bonds and sites were distorted, so a trap elsewhere isn't ruled out."], "caution": "The crystal's structure or ground state is in some doubt; see the notes after the results.", "values": {"trapping_energy_eV": 0.0}, "structure": {"cell": {"a": 8.743, "b": 9.69, "c": 7.662, "beta": 106.04}, "sites": [["Ba", "4e", 0.0034, 0.1418, 0.2577], ["Ba", "4e", 0.4824, 0.6625, 0.1022], ["Ge", "4e", 0.3604, 0.0318, 0.9756], ["As", "4e", 0.2363, 0.6003, 0.6637], ["As", "4e", 0.2436, 0.099, 0.6671]], "relaxed_in": "r²SCAN+rVV10", "starting_structure": "a calculated one from the Materials Project"}, "ground_state": {"method": "r²SCAN+rVV10", "program": "our DFT code", "energy_above_hull_meV_per_atom": 0, "magnetic_order": "none"}, "notes_on_the_results": {"notes": ["The supercell has 60 atoms, and its images lie 9.7 Å apart. In that cell, at one mean-value k-point, away from Γ, VASP relaxed five starting distortions with PBEsol, in which none bound the hole, and then the likeliest of them with r²SCAN+rVV10. In r²SCAN+rVV10, at that k-point, the undistorted cell's highest filled orbital is 59% on As, 22% on Ge and 19% on Ba, counting only what lies within spheres about the atoms.", "No self-trapped hole was found. Held on and around one Ge (one with 2 As and 1 Ge neighbours), it costs 0.16 eV more than a free hole at the valence-band top, and is on the verge of spreading out. So the trapping energy is given as 0. A large polaron, wider than the cell, isn't ruled out.", "A starting distortion around a single atom was calculated for As and Ge, and for no other element. A lower state may have been missed, since the starting structures covered none of the two sites of Ba.", "The remaining notes are on the crystal's structure and ground state.", "At its size, the gap in r²SCAN+rVV10 is typically 20 to 40% too narrow, by our tests, and can be under half the real one."]}, "run_times": {"this_property": ["Our DFT code, r²SCAN single point (20 atoms, 16 k-points): 16 s on 4 vCPUs (AMD EPYC).", "Our DFT code, r²SCAN single point (20 atoms, 72 k-points): 14 s on 16 vCPUs (AMD EPYC).", "Our DFT code, r²SCAN single point with band energies, 3 runs (20 atoms, 40 k-points): from 13 s (bands at 29 k-points) to 34 s (bands at 99 k-points) on 16 vCPUs (AMD EPYC), summing to 62 s.", "Our DFT code, r²SCAN DFPT Γ-point phonons, permittivity and Born charges with their ground state (20 atoms, 40 k-points, further k-points of its own for the field's response): 3.9 min on 16 vCPUs (AMD EPYC).", "pydefect, finite-size charge corrections, 3 runs: 3 s each on 4 vCPUs (AMD EPYC), summing to 9 s."]}}